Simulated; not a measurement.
{"material": "amorphous SiO₂/largely crystalline HfO₂ with an oxide layer of 50% Al and 50% Ga", "family": "dipole layers between amorphous silica and largely crystalline hafnia", "design": {"dopant": "Ga", "codopant": "Al", "share": 50}, "added_cations_1e14_per_cm2": {"Al": 3.63, "Ga": 3.63}, "method": "Learned potentials made this structure. NEP89 quenched the two films, and PET-MAD relaxed them, and then, with every mass set to 25 u, melted the middle of the stack at 5000 K, held it at 3200 K for 4.5 ps, cooled it to 1400 K in 9 ps and then to 100 K, and relaxed it. r²SCAN at 500 eV (PAW, Γ point, dipole correction) then relaxed it for up to 12 steps, towards 0.12 eV/Å. Atoms tagged 0 stayed where the potentials put them, and those tagged 2 moved as one body. The undoped stacks' and crystalline oxides' values were calculated beforehand in the DFT code, with the same PAW files. A threshold shift is the vacuum step of a blank, which is the same stack with a layer of HfO₂, less this stack's.", "check_against_measurements": "This method missed its check: for six elements, differences between mean shifts were 0.32 V off, where 0.25 was allowed and predicting no change gives 0.44. That supports a large change's direction, and not its size. The other quantities are unchecked. Measured with Al alone, in other stacks: +40 mV for each 10¹⁴/cm² (Suarez-Segovia et al., IEEE Electron Device Letters), and +0.12 V for 0.56 nm of its oxide (Zheng et al., IEEE Transactions on Electron Devices, 2022). No measured shift was compared for Ga.", "limits": "There is no silicon channel, gate metal or fixed charge, and the layer was put at the interface by hand. The potentials have no explicit long-range electrostatics. PET-MAD's energies favour large dipoles more than r²SCAN's do, so it probably exaggerates differences between layers. The slab's free faces can set its gap. The melt's height is fixed by an assumed volume for each oxide, which the added thickness mostly repeats.", "note": "This is one small glass. Its step scatters from glass to glass by 0.6 to 1.2 V, depending on the layer, so only the mean of many is a prediction. A state's shares are as the DFT code divides it among the atoms, and another division would give other shares.", "zero_of_the_shifts": "The blank only adds HfO₂ to HfO₂, which should shift nothing, yet its vacuum step lies 0.26 ± 0.05 V from that of the stack with no layer, for an unknown cause. So the zero of these shifts is unsure by about that much, and those from the blank were mostly more negative than the measured ones.", "threshold_shift_of_all_cells_V": {"mean": 0.173, "standard_error": 0.076, "cells": 128, "mean_from_the_stack_with_no_layer": 0.437}, "r2SCAN": {"vacuum_step_hafnia_less_silica_eV": -2.485, "slab_gap_eV": 4.021, "highest_filled_state_shares": {"Si": 0.03, "O": 0.96, "Hf": 0.0, "Al": 0.0, "Ga": 0.01}, "lowest_empty_state_shares": {"Si": 0.0, "O": 0.4, "Hf": 0.59, "Al": 0.0, "Ga": 0.0}, "threshold_shift_V": 0.942, "largest_force_left_eV_per_angstrom": 0.073, "dopants": {"Al": {"effective_coordination_number": 4.11, "oxygen_bond_angstrom": 1.782, "share_of_its_oxygens_on_Si": 0.38, "share_of_its_oxygens_on_Hf": 0.5}, "Ga": {"effective_coordination_number": 4.29, "oxygen_bond_angstrom": 1.878, "share_of_its_oxygens_on_Si": 0.29, "share_of_its_oxygens_on_Hf": 0.65}}, "Si_O_Si_bridges": 42, "oxygens_on_one_Si": 12, "O_O_bonds": 0}, "structure_from_the_learned_potentials": {"cell_angstrom": [10.5, 10.5, 28.0], "elements": "Si O Si Si Si O O O O Si O O Si O O O O O Si O O Si O O Si Si O Si O Si O O O O Si O O Si O Si O O O Si Si O Si Si Si O Si O O O Si O O O O O O O O Si O O O O O Si O O Hf O Hf O O O O O O Hf O O O Hf Hf O Hf O O Hf Hf Hf O O Hf O Hf O O Hf Hf Hf O Hf O O O Hf O O Hf Hf Hf O O O O O O Hf O O Hf O O O O O O O O O O Hf O O Hf Hf O O O O O Al Al O Ga O Ga O O Ga O O O Ga O O O O Al Al", "tags": "00001001110001000001110011011001110110111000011011000011100110111100100022121212221221212222211121112112212222112212212112211122222111111211111111111111111111111111", "positions_angstrom": [[8.664, 9.329, 6.012], [10.185, 8.838, 5.951], [7.684, 6.596, 5.865], [7.259, 2.282, 8.29], [5.219, 8.719, 11.647], [2.057, 10.131, 5.933], [5.978, 1.662, 7.497], [10.294, 5.696, 12.252], [5.938, 7.314, 12.271], [2.78, 2.351, 8.886], [9.453, 3.037, 5.018], [3.985, 9.291, 7.408], [4.941, 5.082, 6.038], [10.132, 10.317, 9.393], [10.035, 4.465, 7.267], [1.264, 8.725, 7.996], [8.048, 9.364, 7.532], [1.68, 3.224, 8.064], [7.469, 8.053, 8.331], [3.669, 8.402, 12.02], [3.438, 7.535, 9.408], [9.392, 3.355, 15.358], [6.226, 5.941, 5.522], [8.746, 0.332, 5.401], [5.236, 4.36, 8.97], [9.957, 5.905, 13.82], [8.416, 2.32, 7.175], [9.307, 0.972, 10.223], [4.129, 3.197, 9.072], [5.539, 1.998, 5.951], [4.389, 0.881, 5.681], [8.076, 5.96, 10.96], [10.071, 7.652, 9.945], [7.946, 1.433, 9.464], [3.386, 0.126, 6.722], [2.344, 1.811, 10.341], [0.527, 5.016, 9.703], [2.026, 5.938, 5.885], [8.82, 0.456, 11.625], [2.69, 7.804, 10.847], [6.731, 3.698, 8.863], [6.88, 1.986, 5.028], [7.811, 8.13, 5.263], [4.512, 8.522, 8.709], [0.859, 4.606, 8.181], [10.321, 2.201, 10.551], [1.213, 2.258, 11.418], [1.22, 8.806, 6.375], [0.983, 5.233, 11.245], [5.171, 5.241, 10.298], [9.922, 4.499, 5.638], [8.8, 5.603, 5.242], [1.813, 5.718, 7.486], [5.887, 7.891, 8.19], [8.707, 7.449, 10.864], [1.523, 3.818, 11.798], [6.08, 9.833, 12.512], [4.932, 5.23, 7.641], [3.539, 5.602, 5.419], [1.62, 8.982, 10.571], [1.235, 1.378, 12.75], [0.9, 5.006, 5.122], [5.114, 9.267, 10.109], [0.473, 8.935, 9.426], [7.684, 8.284, 9.895], [8.775, 5.211, 19.09], [4.967, 3.49, 5.727], [1.839, 7.519, 5.632], [6.027, 4.822, 13.24], [8.409, 1.913, 5.604], [7.998, 6.759, 7.479], [3.024, 1.074, 7.966], [6.286, 5.281, 21.456], [7.398, 3.531, 21.166], [4.912, 10.495, 18.915], [10.119, 0.029, 20.968], [0.808, 5.45, 19.195], [7.728, 1.782, 22.98], [8.772, 8.856, 15.875], [4.92, 1.779, 22.932], [10.118, 3.524, 20.964], [3.622, 0.028, 22.555], [6.286, 0.055, 17.417], [2.15, 0.028, 21.163], [7.4, 0.033, 21.166], [6.537, 6.681, 14.263], [1.034, 1.778, 21.445], [6.077, 5.08, 19.189], [1.036, 8.778, 21.448], [2.478, 8.779, 22.978], [2.477, 1.781, 22.971], [8.874, 3.528, 22.553], [1.036, 5.277, 21.446], [9.933, 3.55, 18.822], [1.108, 10.462, 17.566], [8.378, 6.262, 14.085], [6.287, 8.783, 21.454], [6.363, 3.098, 17.202], [9.813, 7.103, 18.808], [8.68, 1.964, 19.069], [4.87, 0.031, 20.972], [4.57, 7.13, 18.839], [2.248, 5.193, 17.765], [8.873, 0.031, 22.555], [7.73, 5.28, 22.982], [2.067, 1.866, 17.371], [10.172, 1.779, 22.924], [4.92, 5.28, 22.931], [2.148, 7.028, 21.164], [6.284, 1.782, 21.455], [5.994, 8.745, 19.348], [2.106, 6.391, 11.338], [3.622, 7.028, 22.556], [3.62, 3.528, 22.555], [9.966, 0.162, 18.817], [10.117, 7.027, 20.964], [4.92, 8.778, 22.928], [5.995, 7.058, 17.483], [2.477, 5.278, 22.977], [0.341, 9.943, 14.861], [6.069, 1.775, 19.344], [8.876, 7.029, 22.556], [7.73, 8.785, 22.982], [0.754, 1.832, 19.281], [4.792, 3.436, 18.758], [0.934, 3.572, 17.376], [4.869, 7.029, 20.971], [10.172, 5.277, 22.921], [4.869, 3.529, 20.973], [2.149, 3.53, 21.16], [10.172, 8.774, 22.924], [8.915, 3.828, 16.877], [0.715, 8.705, 19.403], [3.544, 9.042, 18.658], [3.634, 1.566, 18.614], [7.312, 8.65, 17.275], [2.987, 7.016, 17.45], [7.398, 7.032, 21.172], [6.126, 3.381, 14.842], [7.304, 5.234, 17.579], [0.498, 7.66, 17.106], [8.73, 8.929, 18.77], [10.175, 1.921, 15.189], [0.352, 7.065, 14.43], [2.374, 1.399, 15.535], [7.299, 1.608, 17.909], [1.115, 1.014, 14.419], [8.721, 0.677, 17.125], [1.87, 8.699, 17.918], [3.49, 3.669, 17.19], [9.164, 0.201, 15.402], [6.14, 8.564, 15.128], [10.246, 4.503, 14.626], [6.069, 10.323, 14.44], [5.482, 1.52, 14.677], [8.66, 8.272, 12.257], [8.45, 6.844, 17.276], [6.399, 5.579, 11.517], [3.605, 5.212, 19.189], [7.976, 3.082, 14.602], [6.281, 5.276, 15.717], [7.887, 0.118, 14.107], [7.972, 9.841, 12.518], [10.416, 8.302, 15.52]]}, "structure_after_r2SCAN": {"cell_angstrom": [10.5, 10.5, 28.0], "elements": "Si O Si Si Si O O O O Si O O Si O O O O O Si O O Si O O Si Si O Si O Si O O O O Si O O Si O Si O O O Si Si O Si Si Si O Si O O O Si O O O O O O O O Si O O O O O Si O O Hf O Hf O O O O O O Hf O O O Hf Hf O Hf O O Hf Hf Hf O O Hf O Hf O O Hf Hf Hf O Hf O O O Hf O O Hf Hf Hf O O O O O O Hf O O Hf O O O O O O O O O O Hf O O Hf Hf O O O O O Al Al O Ga O Ga O O Ga O O O Ga O O O O Al Al", "tags": "00001001110001000001110011011001110110111000011011000011100110111100100022121212221221212222211121112112212222112212212112211122222111111211111111111111111111111111", "positions_angstrom": [[8.664, 9.329, 6.012], [10.185, 8.838, 5.951], [7.684, 6.596, 5.865], [7.259, 2.282, 8.29], [5.23, 8.759, 11.619], [2.057, 10.131, 5.933], [5.978, 1.662, 7.497], [10.284, 5.759, 12.163], [5.944, 7.351, 12.215], [2.801, 2.365, 8.858], [9.453, 3.037, 5.018], [3.985, 9.291, 7.408], [4.941, 5.082, 6.038], [10.173, 10.372, 9.323], [10.035, 4.465, 7.267], [1.264, 8.725, 7.996], [8.048, 9.364, 7.532], [1.68, 3.224, 8.064], [7.469, 8.053, 8.331], [3.682, 8.452, 12.015], [3.443, 7.548, 9.424], [9.51, 3.426, 15.212], [6.226, 5.941, 5.522], [8.746, 0.332, 5.401], [5.245, 4.36, 8.956], [10.035, 5.977, 13.74], [8.416, 2.32, 7.175], [9.343, 1.001, 10.176], [4.155, 3.188, 9.051], [5.539, 1.998, 5.951], [4.389, 0.881, 5.681], [8.089, 5.984, 10.896], [10.077, 7.702, 9.932], [7.945, 1.444, 9.476], [3.386, 0.126, 6.722], [2.372, 1.85, 10.317], [0.526, 5.057, 9.684], [2.026, 5.938, 5.885], [8.924, 0.422, 11.575], [2.692, 7.849, 10.851], [6.743, 3.705, 8.86], [6.88, 1.986, 5.028], [7.811, 8.13, 5.263], [4.512, 8.522, 8.709], [0.859, 4.606, 8.181], [10.328, 2.255, 10.506], [1.229, 2.315, 11.354], [1.22, 8.806, 6.375], [1.003, 5.279, 11.206], [5.153, 5.249, 10.278], [9.922, 4.499, 5.638], [8.8, 5.603, 5.242], [1.813, 5.718, 7.486], [5.887, 7.891, 8.19], [8.72, 7.472, 10.84], [1.536, 3.867, 11.768], [6.117, 9.869, 12.467], [4.932, 5.23, 7.641], [3.539, 5.602, 5.419], [1.623, 9.025, 10.57], [1.291, 1.412, 12.657], [0.9, 5.006, 5.122], [5.11, 9.304, 10.087], [0.485, 8.975, 9.411], [7.685, 8.318, 9.893], [8.966, 5.307, 18.933], [4.967, 3.49, 5.727], [1.839, 7.519, 5.632], [6.109, 4.886, 13.166], [8.409, 1.913, 5.604], [7.998, 6.759, 7.479], [3.024, 1.074, 7.966], [6.478, 5.386, 21.272], [7.59, 3.636, 20.981], [5.1, 10.603, 18.729], [10.311, 0.133, 20.784], [1.006, 5.548, 19.024], [7.921, 1.887, 22.795], [8.923, 8.95, 15.74], [5.112, 1.883, 22.747], [10.31, 3.629, 20.78], [3.814, 0.133, 22.37], [6.486, 0.164, 17.237], [2.342, 0.132, 20.978], [7.592, 0.138, 20.982], [6.628, 6.749, 14.175], [1.227, 1.883, 21.261], [6.267, 5.17, 19.03], [1.228, 8.883, 21.263], [2.67, 8.884, 22.793], [2.669, 1.886, 22.787], [9.066, 3.633, 22.368], [1.228, 5.382, 21.262], [10.115, 3.654, 18.646], [1.306, 10.564, 17.407], [8.473, 6.303, 14.082], [6.479, 8.887, 21.27], [6.532, 3.184, 17.063], [9.999, 7.202, 18.634], [8.872, 2.061, 18.93], [5.062, 0.136, 20.788], [4.736, 7.239, 18.664], [2.428, 5.298, 17.579], [9.066, 0.135, 22.37], [7.923, 5.384, 22.798], [2.253, 1.985, 17.209], [10.364, 1.884, 22.74], [5.113, 5.385, 22.746], [2.34, 7.133, 20.98], [6.476, 1.886, 21.271], [6.184, 8.854, 19.162], [2.126, 6.43, 11.345], [3.815, 7.132, 22.372], [3.812, 3.633, 22.371], [10.153, 0.258, 18.637], [10.309, 7.132, 20.78], [5.112, 8.883, 22.743], [6.161, 7.139, 17.336], [2.669, 5.383, 22.792], [0.48, 10.022, 14.729], [6.266, 1.864, 19.174], [9.068, 7.134, 22.371], [7.922, 8.89, 22.797], [0.952, 1.941, 19.095], [4.981, 3.53, 18.572], [1.112, 3.683, 17.198], [5.061, 7.134, 20.787], [10.364, 5.381, 22.737], [5.061, 3.633, 20.788], [2.341, 3.635, 20.975], [10.364, 8.878, 22.739], [9.069, 3.902, 16.739], [0.927, 8.794, 19.221], [3.736, 9.154, 18.462], [3.832, 1.672, 18.439], [7.467, 8.73, 17.134], [3.162, 7.129, 17.268], [7.59, 7.137, 20.987], [6.223, 3.461, 14.721], [7.48, 5.328, 17.424], [0.663, 7.759, 16.938], [8.93, 9.029, 18.611], [10.304, 2.003, 15.058], [0.466, 7.138, 14.289], [2.532, 1.496, 15.382], [7.498, 1.71, 17.753], [1.242, 1.087, 14.316], [8.921, 0.791, 16.979], [2.057, 8.804, 17.716], [3.669, 3.765, 17.01], [9.29, 0.283, 15.243], [6.266, 8.638, 15.051], [10.385, 4.576, 14.512], [6.148, 10.411, 14.388], [5.566, 1.603, 14.608], [8.648, 8.268, 12.254], [8.616, 6.941, 17.132], [6.417, 5.615, 11.44], [3.793, 5.317, 18.993], [8.084, 3.167, 14.486], [6.359, 5.345, 15.621], [7.952, 0.198, 14.017], [7.999, 9.863, 12.454], [10.555, 8.393, 15.362]]}, "run_times": ["melt and quench of 2 cells with the learned potential PET-MAD, 64 runs (164 atoms): 2,013 to 5,082 s each on 4 vCPUs (AMD EPYC, Intel Xeon).", "r²SCAN relaxation, 128 runs (164 atoms): 107 to 628 s each on 16 vCPUs (AMD EPYC, Intel Xeon).", "HSE06 single point, 4 runs (164 atoms): 346 to 918 s each on 16 vCPUs (AMD EPYC, Intel Xeon)."]}